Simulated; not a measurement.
{"formula": "Y2MgPt4Ga3", "space_group": "P-4m2", "property": "orbital make-up of the electronic states", "method": {"name": "r²SCAN, with Löwdin's projections of the states", "program": "our DFT code", "known_error": "In our tests on 61 crystals, our DFT code and VASP agreed within 0.05 eV on a centre and 1 point on a share nine times in ten, but another choice of orbitals often changes a share by 10 to 60% of itself, and typically moves a centre by 0.1 eV, or by 0.3 for an early metal's d and 0.7 for a metal's p."}, "notes": ["Our DFT code projects the states on free atoms' orbitals, made orthogonal by Löwdin's method, and our own script averages over energy, so counts and shares are approximate.", "A shell's centre is the mean energy of the middle 80% of its filled states, over all its element's atoms, and its marks are the means around their 10% and 90% points. Its count includes its share of the bonds, so a formally empty shell has one too.", "Energies are from the Fermi level, and states are counted down to −12 eV, or −17 for Y 4d, Ga 4s and Ga 4p. A shell may have gaps between its marks, so its centre is a mean and needn't be a level. Weight in a distant band can pull a mark far out, and the centre too.", "Densities of states are of both spins, and are converged to about 5%, except beside narrow peaks and in dips. Those at the Fermi level are averaged over about 0.1 eV, so beside a steep edge they take in its tail.", "The rest of the states lies in shells that aren't named, such as most elements' outer s, or in no orbital, as between the atoms. Most metals' empty p shells aren't projected on, so their neighbours' counts and shares take in part of that weight.", "The d shell of Y is wide enough to take in part of the neighbours' states, so its weight in the filled states and at the Fermi level can be too high.", "These states are calculated without spin–orbit coupling, which would split Pt 5d."], "structure": {"cell": {"a": 4.055, "c": 11.278}, "sites": [["Y", "2g", 0, 0.5, 0.2565], ["Mg", "1a", 0, 0, 0], ["Pt", "1c", 0.5, 0.5, 0.5], ["Pt", "1d", 0, 0, 0.5], ["Pt", "2g", 0, 0.5, 0.8499], ["Ga", "1b", 0.5, 0.5, 0], ["Ga", "2g", 0, 0.5, 0.6312]], "relaxed_in": "r²SCAN", "starting_structure": "a calculated one from the Alexandria database"}, "values": {"filled_shells": {"Y 4d": {"electrons_per_atom": 1.9, "centre_eV": -2.87, "lower_mark_eV": -6.8, "upper_mark_eV": -0.3}, "Pt 5d": {"electrons_per_atom": 9.0, "centre_eV": -3.77, "lower_mark_eV": -5.5, "upper_mark_eV": -2.3}, "Ga 4s": {"electrons_per_atom": 1.3, "centre_eV": -7.16, "lower_mark_eV": -9.2, "upper_mark_eV": -1.8}, "Ga 4p": {"electrons_per_atom": 2.5, "centre_eV": -3.53, "lower_mark_eV": -6.3, "upper_mark_eV": -0.6}}, "states_at_the_fermi_level_per_eV_per_atom": 0.4, "mean_states_per_eV_per_atom_in_ranges_from_the_fermi_level": {"−1.5 to 0 eV": 0.39, "−0.3 to 0 eV": 0.41, "0 to 0.3 eV": 0.46, "0 to 1.5 eV": 0.51}, "shares_at_the_fermi_level_percent": {"Y 4d": 32, "Ga 4p": 30, "Pt 5d": 19, "Ga 4s": 4, "the rest": 15}, "states_at_the_fermi_level_per_eV_per_atom_of_its_element": {"Y 4d": 0.64, "Pt 5d": 0.19, "Ga 4s": 0.048, "Ga 4p": 0.4}}, "ground_state": {"method": "r²SCAN", "program": "our DFT code", "energy_above_hull_meV_per_atom": 47, "magnetic_order": "none"}, "notes_on_the_results": {"notes": ["Within 1.5 eV of the Fermi level the density of states, per eV and atom and averaged over about 0.1 eV, is highest (0.73) at +0.60 eV. It stays above half of that from −1.08 to +1.38 eV. Within 1.5 eV of the Fermi level it is lowest (0.31) at the upper end of that range."]}, "run_times": {"this_property": ["Our DFT code, r²SCAN single point with density of states (10 atoms, 324 k-points, 1,536-point k-mesh for the density of states): 38 s on 16 vCPUs (AMD EPYC)."]}}